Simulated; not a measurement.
{"formula": "CdBeS2", "space_group": "I-42d", "property": "shifts of the vibrations at Γ with pressure", "method": {"name": "harmonic modes at Γ, from force constants by perturbation theory in r²SCAN, in cells with 2% less and more volume, with the shape and atoms relaxed", "program": "The DFT code, with our own scripts for the modes and their slopes", "known_error": "In our tests on 14 insulators without moments, half of 62 measured slopes, all under 10 cm⁻¹ per GPa, were met within 0.4, and nine in ten within 1.1."}, "notes": ["A Grüneisen parameter is −d ln ν/d ln V, and a slope is that times the frequency over the bulk modulus, both at zero pressure and 0 K.", "In our tests, two codes' Grüneisen parameters differed by up to 0.15 for lines above 170 cm⁻¹, and mostly by up to 0.4 for those from 90 to 150, and none under 90 was compared. For a line near 90 cm⁻¹ that pressure softens fast, they were −5.9 and −4.4.", "Polar modes are taken at their transverse frequencies.", "The remaining notes are on the crystal's structure and ground state.", "The gap in r²SCAN is typically 20 to 30% too narrow, by our tests."], "structure": {"cell": {"a": 5.47, "c": 10.183}, "sites": [["Cd", "4a", 0, 0, 0], ["Be", "4b", 0, 0, 0.5], ["S", "8d", 0.3137, 0.25, 0.125]], "relaxed_in": "r²SCAN", "starting_structure": "a calculated one from the Alexandria database"}, "values": {"highest_mode_slope_cm-1_per_GPa": 11.0, "highest_mode_gruneisen_parameter": 1.59, "least_gruneisen_parameter_of_modes_from_50_cm-1": -0.7, "modes": [{"frequency_cm-1": 77, "symmetry": "E", "allowed_in": "Raman and infrared", "gruneisen_parameter": -0.7, "slope_cm-1_per_GPa": -0.7, "kinetic_energy_and_motion": "Cd 85%"}, {"frequency_cm-1": 90, "symmetry": "B1", "allowed_in": "Raman", "gruneisen_parameter": 0.2, "slope_cm-1_per_GPa": 0.3, "kinetic_energy_and_motion": "Cd 94%"}, {"frequency_cm-1": 122, "symmetry": "B2", "allowed_in": "Raman and infrared", "gruneisen_parameter": 0.4, "slope_cm-1_per_GPa": 0.7, "kinetic_energy_and_motion": "S 50%, Cd 35%"}, {"frequency_cm-1": 177, "symmetry": "E", "allowed_in": "Raman and infrared", "gruneisen_parameter": 0.9, "slope_cm-1_per_GPa": 2.1, "kinetic_energy_and_motion": "S 55%, Cd 33%"}, {"frequency_cm-1": 273, "symmetry": "E", "allowed_in": "Raman and infrared", "gruneisen_parameter": 1.15, "slope_cm-1_per_GPa": 4.1, "kinetic_energy_and_motion": "S 87%"}, {"frequency_cm-1": 289, "symmetry": "E", "allowed_in": "Raman and infrared", "gruneisen_parameter": 0.8, "slope_cm-1_per_GPa": 3.0, "kinetic_energy_and_motion": "S 84%"}, {"frequency_cm-1": 293, "symmetry": "A2", "allowed_in": "neither Raman nor infrared", "gruneisen_parameter": 0.93, "slope_cm-1_per_GPa": 3.6, "kinetic_energy_and_motion": "S 100%"}, {"frequency_cm-1": 300, "symmetry": "B2", "allowed_in": "Raman and infrared", "gruneisen_parameter": 0.78, "slope_cm-1_per_GPa": 3.1, "kinetic_energy_and_motion": "S 91%"}, {"frequency_cm-1": 301, "symmetry": "A1", "allowed_in": "Raman", "gruneisen_parameter": 1.14, "slope_cm-1_per_GPa": 4.5, "kinetic_energy_and_motion": "S 100%"}, {"frequency_cm-1": 317, "symmetry": "B1", "allowed_in": "Raman", "gruneisen_parameter": 0.98, "slope_cm-1_per_GPa": 4.1, "kinetic_energy_and_motion": "S 92%"}, {"frequency_cm-1": 338, "symmetry": "A2", "allowed_in": "neither Raman nor infrared", "gruneisen_parameter": 1.35, "slope_cm-1_per_GPa": 6.0, "kinetic_energy_and_motion": "S 100%"}, {"frequency_cm-1": 468, "symmetry": "E", "allowed_in": "Raman and infrared", "gruneisen_parameter": 2.29, "slope_cm-1_per_GPa": 14.1, "kinetic_energy_and_motion": "Be 85%, S 15%; stretches Be–S"}, {"frequency_cm-1": 492, "symmetry": "B2", "allowed_in": "Raman and infrared", "gruneisen_parameter": 2.22, "slope_cm-1_per_GPa": 14.4, "kinetic_energy_and_motion": "Be 76%, S 24%; stretches Be–S"}, {"frequency_cm-1": 519, "symmetry": "E", "allowed_in": "Raman and infrared", "gruneisen_parameter": 1.54, "slope_cm-1_per_GPa": 10.5, "kinetic_energy_and_motion": "Be 90%; stretches Be–S"}, {"frequency_cm-1": 527, "symmetry": "B1", "allowed_in": "Raman", "gruneisen_parameter": 1.59, "slope_cm-1_per_GPa": 11.0, "kinetic_energy_and_motion": "Be 97%; stretches Be–S"}], "bulk_modulus_GPa": 76, "percent_change_of_axes_for_1_percent_of_volume": {"a": 0.26, "c": 0.48}}, "ground_state": {"method": "r²SCAN", "program": "dft", "energy_above_hull_meV_per_atom": 36, "magnetic_order": "none"}, "notes_on_the_results": {"notes": ["A separate calculation of its harmonic spectrum, by frozen waves, found no imaginary mode at its own wavevectors."]}, "run_times": {"this_property": ["r²SCAN relaxation in a fixed cell, 7 runs (8 atoms, 245 k-points): from 6 s to 11 s (both of those: 1 step) on 4 vCPUs (AMD EPYC), summing to 61 s.", "r²SCAN DFPT Γ-point phonons with their ground state, 3 runs (8 atoms, 5×5×5 k-mesh): 10 to 29 s each on 16 vCPUs, summing to 51 s.", "Together these used 18 vCPU-minutes."]}}